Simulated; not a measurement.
{"formula": "Ga2S3", "space_group": "P6_1", "property": "Seebeck coefficient against doping and temperature", "of": {"carriers": "holes"}, "method": {"name": "Boltzmann equation at a constant relaxation time, on r²SCAN's bands with spin–orbit coupling", "program": "The DFT code and BoltzTraP2 26.3.1", "known_error": "In our only tests with gaps over 1 eV in r²SCAN, on three oxides and TiCoSb, whose gaps reach 2.2 eV, it fell short of all 14 measured coefficients, typically by a third."}, "notes": ["BoltzTraP2 interpolated the bands from 186 k-points that symmetry leaves distinct, and misses further points near the edges by about 3 meV.", "Each mass is that of one parabolic band with as many holes and the same conductivity or Seebeck coefficient.", "The values without an axis are for grains of all orientations side by side.", "While one sign of carrier conducts, the coefficient depends on how the relaxation time changes with energy, and not on its length. The second set of values has scattering in proportion to the density of states, which in doped crystals missed measurements by more, nearly always falling short, and sometimes had the wrong sign.", "The highest power factor is sought among the dopings of 10¹⁷ to 10²¹ per cm³ that give the coefficient the carriers' own sign, and leave the Fermi level within 0.5 eV of the gap.", "Doping only moves the Fermi level in the static crystal's bands, which is crude at 10²¹ per cm³. Phonon drag and polarons are left out, and whether the crystal can be so doped or so heated isn't calculated.", "The remaining notes are on the crystal's structure and ground state.", "The gap in r²SCAN is typically 20 to 30% too narrow, by our tests."], "caution": "Some of these results are doubtful; see the notes after them.", "structure": {"cell": {"a": 6.477, "c": 18.14}, "sites": [["Ga", "6a", 0.0055, 0.3316, 0], ["Ga", "6a", 0.0183, 0.364, 0.6636], ["S", "6a", 0.0014, 0.3457, 0.872], ["S", "6a", 0.0149, 0.3337, 0.5363], ["S", "6a", 0.0138, 0.6744, 0.7113]], "relaxed_in": "r²SCAN", "starting_structure": "a calculated one from the Materials Cloud three-dimensional crystals database, as copied in the data set Massive Atomic Diversity"}, "values": {"net_doping_per_cm3": [1e+18, 1e+19, 1e+20, 1e+21], "seebeck_coefficient_microvolt_per_K": {"300 K": [619, 422, 232, 76], "600 K": [703, 505, 308, 118], "900 K": [736, 538, 339, 141]}, "seebeck_coefficient_with_scattering_by_density_of_states_microvolt_per_K": {"300 K": [549, 352, 167, 44], "600 K": [654, 456, 262, 96], "900 K": [708, 509, 313, 130]}, "seebeck_coefficient_by_axis_microvolt_per_K": {"a": {"300 K": [625, 427, 236, 47], "600 K": [679, 480, 281, 72], "900 K": [706, 508, 309, 105]}, "c": {"300 K": [618, 420, 232, 81], "600 K": [707, 509, 312, 124], "900 K": [740, 542, 344, 145]}}, "conductivity_over_relaxation_time_1e18_per_ohm_m_s": {"300 K": [0.018, 0.17, 1.7, 13], "600 K": [0.013, 0.13, 1.3, 11], "900 K": [0.011, 0.11, 1.1, 9.0]}, "conductivity_over_relaxation_time_by_axis_1e18_per_ohm_m_s": {"a": {"300 K": [0.0039, 0.039, 0.38, 2.9], "600 K": [0.0027, 0.027, 0.27, 1.9], "900 K": [0.0019, 0.019, 0.19, 1.4]}, "c": {"300 K": [0.045, 0.45, 4.2, 34], "600 K": [0.035, 0.34, 3.4, 29], "900 K": [0.028, 0.28, 2.8, 24]}}, "fermi_level_below_the_valence_band_top_eV": {"300 K": [-0.12, -0.06, 0.0, 0.11], "600 K": [-0.31, -0.19, -0.07, 0.09], "900 K": [-0.51, -0.33, -0.15, 0.06]}, "conductivity_mass_in_electron_masses": {"300 K": [1.6, 1.6, 1.7, 2.1], "600 K": [2.1, 2.1, 2.2, 2.6], "900 K": [2.6, 2.6, 2.7, 3.1]}, "seebeck_mass_in_electron_masses": {"300 K": [2.6, 2.7, 2.7, 2.6], "600 K": [2.5, 2.5, 2.5, 2.2], "900 K": [2.2, 2.2, 2.2, 1.9]}, "highest_power_factor_over_relaxation_time_1e10_W_per_m_K2_s": {"300 K": 11, "600 K": 18, "900 K": 20}, "doping_at_that_power_factor_per_cm3": {"300 K": 4e+20, "600 K": 5e+20, "900 K": 6e+20}, "seebeck_coefficient_at_that_power_factor_microvolt_per_K": {"300 K": 139, "600 K": 181, "900 K": 191}, "gap_of_these_bands_eV": 2.31}, "ground_state": {"method": "r²SCAN", "program": "dft", "energy_above_hull_meV_per_atom": 0, "magnetic_order": "none"}, "notes_on_the_results": {"notes": ["The bands have a gap of 2.31 eV, against a gap of 2.31 eV without spin–orbit coupling.", "Within 0.3 eV of their top, the valence bands have maxima at Γ (one valley) and at A (one valley, in one spin–orbit branch, 0.18 eV lower). Valleys with a barrier of under 15 meV between them count as one. Where the coupling parts the spins, a valley that is named for a point may lie beside it.", "In so long a cell, one of the valleys that are listed at Γ and A may be only another's fold along c."]}, "run_times": {"this_property": ["r²SCAN+SOC single point with band energies, 3 runs (30 atoms, 32 k-points): from 54 s (bands at 16 k-points) to 3.9 min (bands at 110 k-points) on 16 vCPUs (AMD EPYC), summing to 7.9 min.", "BoltzTraP2, band interpolation and Boltzmann transport (30 atoms, 46 bands, 186 irreducible k-points): 9 s on 4 vCPUs (Intel Xeon).", "BoltzTraP2, band interpolation and search for valleys (30 atoms, 46 bands, 186 irreducible k-points): 2 s on 4 vCPUs (Intel Xeon).", "Together these used 2.1 vCPU-hours."]}}